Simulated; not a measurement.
{"formula": "RbErGeBr6", "space_group": "P312", "property": "refractive index and optical absorption", "method": {"name": "r²SCAN+rVV10 by independent particles, moved to HSE06's gap, without excitons, local fields, phonons or spin–orbit coupling", "program": "our DFT code", "known_error": "We have no test with 4f electrons held in the core, and in our tests on 54 other crystals with direct gaps over 1.2 eV, it missed the refractive index measured below the gap by 3% on average."}, "notes": ["The 4f electrons of Er are held in the core, so every transition from or to them is missing, and the real crystal can absorb light below these onsets.", "The onsets rest on HSE06's gap, which is too narrow in such halides, and leave out excitons, which lower a real edge and so take back part of that error. In our tests on five, that gap lay from 1.5 eV under the measured edge of absorption to 0.3 above it.", "Coordinates of k are in the reciprocal axes of the conventional cell.", "The remaining notes are on the crystal's structure and ground state.", "Er is calculated as trivalent, with its 4f electrons held in the core, so their moment and levels are left out. Its PAW file is pslibrary's, regenerated with an added f projector that was set by agreement with VASP.", "The gap in r²SCAN+rVV10 is usually too narrow, but the 4f levels that are left out, above all Pr's and Tb's, can really lie inside a wide gap, and make the real one narrower still."], "structure": {"cell": {"a": 7.218, "c": 7.196}, "sites": [["Rb", "1a", 0, 0, 0], ["Er", "1d", "1/3", "2/3", 0.5], ["Ge", "1f", "2/3", "1/3", 0.5], ["Br", "6l", 0.0035, 0.3768, 0.2767]], "relaxed_in": "r²SCAN+rVV10", "starting_structure": "a calculated one from the Alexandria database"}, "values": {"refractive_index_at_long_wavelengths": 1.91, "electronic_permittivity": 3.66, "refractive_index_at_589_nm": 1.98, "refractive_index_at_589_nm_by_polarisation": {"across c": 2.0, "along c": 1.94}, "birefringence_at_long_wavelengths": 0.045, "birefringence_at_589_nm": 0.058, "abbe_number": 18, "onset_of_direct_absorption_at_1_per_μm_eV": 4.38, "onset_above_band_gap_eV": 0.0, "onset_of_direct_absorption_at_10_per_μm_eV": 4.48, "direct_absorption_at_589_nm_per_μm": 0, "efficiency_of_an_ideal_solar_cell_0.5_μm_thick_by_direct_absorption_percent": 0.0}, "ground_state": {"method": "r²SCAN+rVV10", "program": "our DFT code", "energy_above_hull_meV_per_atom": 27, "magnetic_order_without_4f_moments": "none"}, "notes_on_the_results": {"notes": ["Every transition is moved up by 0.58 eV, which makes the least direct gap 4.38 eV, as in HSE06. That is also its band gap.", "The transition across r²SCAN+rVV10's least direct gap, at a point near k = (0.67, −0.33, 0.25), is allowed: its Kane energy 2|p|²/m is 2.07 eV, as a mean over polarisations (3.1 across c and 0.00 along c).", "Some polarisation reaches 1 per μm at 4.38 eV, and at 4.54 eV all of them do, a spread of 0.16 eV. By axis, it is first reached at 4.38 eV across c and 4.54 eV along c.", "Up to 11 eV, the mean ε₂, smoothed by 0.1 eV, has 5 peaks, of which the lowest in energy and the most prominent are 7.3 at 4.8 eV, 5.3 at 6.0 eV, 5.8 at 6.7 eV and 3.5 at 8.2 eV."]}, "run_times": {"this_property": ["Our DFT code, HSE06 single point with band energies (9 atoms, 3×3×3 k-mesh, bands at 6 k-points): 2.2 min on 16 vCPUs (Intel Xeon).", "Our DFT code, r²SCAN+rVV10 single point with independent-particle optics (9 atoms, 4×4×4 k-mesh, 99 bands, k·p interpolation between the k-points): 59 s on 4 vCPUs (Intel Xeon).", "Our DFT code, r²SCAN+rVV10 single point with independent-particle optics (9 atoms, 4×4×4 k-mesh, 1 k-point for the optics, 31 empty bands): 38 s on 4 vCPUs (Intel Xeon).", "Together these used 41 vCPU-minutes."]}}